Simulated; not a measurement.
{"material": "Al₃Sc(111) on K-ended KMgF₃(001) (cubic perovskite structure)", "family": "metal films on oxides and halides", "design": {"metal": "Al3Sc(111)", "substrate": "KMgF3(001):K"}, "interface": "Al₃Sc(111) on K-ended KMgF₃(001) (cubic perovskite structure)", "metal_structure": "L1₂", "model": "A clean film on a clean face, at 0 K. It is strained to a common cell with at least six of its atoms to a layer, and never to a smaller one or a multiple of that, even where the two lattices match, so it usually meets the face at many different sites. The work of adhesion is the work to part them, or twice the metal's surface energy if that is less. The contact angle follows from it by the Young–Dupré equation.", "method": "r²SCAN+rVV10 with PAW at 450 eV, in the DFT code. The learned potential PET-MAD searched for the face's reconstruction and the film's placing, and DFT relaxed the lowest that it found, with the ceramic's lower half held and the film's outer layers rigid. There is no dipole correction. Each material's crystal and surface energy, and an insulator's band edges, were calculated once beforehand, and aren't among this design's timed runs.", "check_against_measurements": {"summary": "The work of adhesion was compared with published wetting, mostly read at second hand (Harding 1970, Ogino 1973, Li 1992, Gladkikh 2015, and others). Nearly all is of liquid drops, whose works were divided by 0.78, the median ratio of the liquids' measured tensions to the calculated surface energies. On 46 pairs, changes were 0.73 J/m² off, against 0.84 for predicting none, but changes of substrate alone were no better than predicting none, and Fe, Co and Ni on silica came out about 1 J/m² too low. So the least change is supported only for a change of metal. A single contact angle, fitted to all pairs, does better, at 0.60. Pairs that reacted in the laboratory were left out, though some are allowed here, such as Ti on MgO. The angle was not scored, and the height and the barrier are unchecked. Three pairs that were found later, on Y₂O₃ and BaTiO₃, were missed by 0.4 to 0.6 J/m², and leave those figures nearly as they are. Only 16 of the listed crystals were compared, so the rest are unchecked, as are films of Sb, Bi and compounds.", "properties": {"work of adhesion": {"bar": "missed, with an error in a change of 0.73 J/m² where at most 0.45 was allowed, and 73% of signs right where 80% were needed", "least_change_taken_as_resolved": "0.8 J/m²"}}, "failed": {"a work of adhesion's change between two substrates": "an error in a change of 0.68 J/m², against a bar of 0.45 and 0.60 for predicting no change"}}, "known_limit": "The work to part is the strained film's, while the metal's surface energy is the unstrained one. The contact angle, the cap on the work of adhesion and any interface energy therefore mix the two, and may be biased where the strain changes the film's area by over 5%, as it does in this cell. The size of that bias wasn't calculated.", "warnings": ["This face's ending names its highest atoms, or an ionic crystal's highest cation, which needn't make up its whole outer plane.", "The film is perfectly ordered, and none of its elements is let gather at a face. Its contact angle is only formal."], "caution": "Some of these results are doubtful; see the notes after them.", "work_of_adhesion_J_per_m2": 0.37, "work_to_part_J_per_m2": 0.37, "work_to_part_before_sides_relax_J_per_m2": 1.02, "work_to_part_by_PET_MAD_J_per_m2": 0.24, "given_back_as_sides_relax_J_per_m2": {"film": 0.33, "ceramic": 0.33}, "contact_angle_degrees": 139, "metal_surface_energy_J_per_m2": 1.5, "ceramic_surface_energy_mean_of_both_faces_J_per_m2": 0.71, "first_layer_above_highest_ceramic_atom_angstrom": 2.52, "first_layer_to_nearest_ceramic_atom": {"Al–K": {"least_angstrom": 3.39, "mean_angstrom": 3.77, "film_atoms": 9, "film_atoms_near_the_least": 6, "near_means_within_angstrom": 0.35}, "Al–F": {"least_angstrom": 3.53, "mean_angstrom": 3.78, "film_atoms": 9, "film_atoms_near_the_least": 7, "near_means_within_angstrom": 0.35}, "Al–Mg": {"least_angstrom": 5.45, "mean_angstrom": 5.68, "film_atoms": 9, "film_atoms_near_the_least": 7, "near_means_within_angstrom": 0.35}, "Sc–K": {"least_angstrom": 3.46, "mean_angstrom": 3.56, "film_atoms": 3, "film_atoms_near_the_least": 3, "near_means_within_angstrom": 0.35}, "Sc–F": {"least_angstrom": 2.04, "mean_angstrom": 2.91, "film_atoms": 3, "film_atoms_near_the_least": 2, "near_means_within_angstrom": 0.35}, "Sc–Mg": {"least_angstrom": 4.46, "mean_angstrom": 5.22, "film_atoms": 3, "film_atoms_near_the_least": 1, "near_means_within_angstrom": 0.35}}, "in_the_top_angstrom_of_a_cell_of_the_bare_face": "1 F and 1 K", "area_angstrom2": 78.5, "film_principal_strains": [-0.0288, -0.0654], "angle_as_laid_between_film_shortest_in_plane_bond_and_face_shortest_repeat_degrees": 14.0, "k_mesh": [5, 2, 1], "electron_barrier_with_HSE06_edges_eV": 3.33, "ceramic_HSE06_gap_on_its_mesh_eV": 9.72, "barrier_range_over_the_middle_atoms_eV": 0.68, "barrier_definition": "The bulk's HSE06 conduction edge, lined up on the electrostatic potential at the slab's middle atoms, less the slab's r²SCAN+rVV10 Fermi level. The range is the span of those atoms' line-ups. That span is between single sites of a thin, relaxed slab, and isn't the mean's error. In 173 test designs the innermost atoms alone moved the mean by at most about 0.25 eV.", "bulk_HSE06_and_r2SCAN_edges_seconds_on_16_CPUs": 21, "crystals": ["KMgF₃ is indexed in Pm-3m, with a = 3.962 Å, as DFT relaxed it. It started from the Crystallography Open Database's entry 9006966, which PET-MAD relaxed first.", "Al₃Sc is indexed in Pm-3m, with a = 4.079 Å, as DFT relaxed it. It started from the Materials Project's entry mp-2121, which PET-MAD relaxed first."], "structure_relaxed_by_PET_MAD": {"cell_angstrom": [[3.962, 3.962, 0.0], [-11.886, 7.924, 0.0], [0.0, 0.0, 31.748]], "elements": ["K", "K", "K", "K", "K", "F", "F", "F", "F", "F", "Mg", "Mg", "Mg", "Mg", "Mg", "F", "F", "F", "F", "F", "F", "F", "F", "F", "F", "K", "K", "K", "K", "K", "F", "F", "F", "F", "F", "Mg", "Mg", "Mg", "Mg", "Mg", "F", "F", "F", "F", "F", "F", "F", "F", "F", "F", "K", "K", "K", "K", "K", "F", "F", "F", "F", "F", "Mg", "Mg", "Mg", "Mg", "Mg", "F", "F", "F", "F", "F", "F", "F", "F", "F", "F", "Al", "Al", "Al", "Al", "Al", "Al", "Al", "Al", "Al", "Sc", "Sc", "Sc", "Al", "Al", "Al", "Al", "Al", "Al", "Al", "Al", "Al", "Sc", "Sc", "Sc", "Al", "Al", "Al", "Al", "Al", "Al", "Al", "Al", "Al", "Sc", "Sc", "Sc", "Al", "Al", "Al", "Al", "Al", "Al", "Al", "Al", "Al", "Sc", "Sc", "Sc"], "positions_angstrom": [[-7.911, 7.927, 15.45], [-4.139, 4.155, 15.785], [-4.121, 8.096, 15.532], [-11.703, 7.744, 15.48], [0.2, 3.783, 15.697], [-5.984, 5.991, 15.46], [-1.55, 1.592, 16.388], [-2.414, 6.437, 16.6], [-5.925, 9.908, 15.399], [2.038, 1.944, 15.442], [-5.929, 5.939, 13.533], [-1.988, 2.001, 13.503], [-1.954, 5.926, 13.489], [-5.929, 9.901, 13.456], [1.99, 1.982, 13.517], [-7.903, 5.923, 13.43], [0.007, 5.94, 13.891], [-3.889, 5.902, 13.616], [-7.921, 9.916, 13.433], [-0.05, 2.02, 13.59], [-5.92, 7.912, 13.44], [-1.973, 3.965, 13.897], [-1.932, 7.86, 13.612], [-9.909, 7.931, 13.43], [1.952, 4.023, 13.588], [-7.916, 7.92, 11.484], [-3.988, 3.991, 11.471], [-3.977, 7.943, 11.492], [0.027, -0.022, 11.487], [0.039, 3.929, 11.463], [-5.874, 5.882, 11.54], [-2.058, 2.062, 11.572], [-1.904, 5.864, 11.565], [-5.94, 9.902, 11.493], [1.929, 2.038, 11.532], [-5.943, 5.943, 9.528], [-1.981, 1.981, 9.528], [-1.981, 5.943, 9.528], [-5.943, 9.905, 9.528], [1.981, 1.981, 9.528], [-7.924, 5.943, 9.528], [0.0, 5.943, 9.528], [-3.962, 5.943, 9.528], [-7.924, 9.905, 9.528], [0.0, 1.981, 9.528], [-5.943, 7.924, 9.528], [-1.981, 3.962, 9.528], [-5.943, 3.962, 9.528], [-9.905, 7.924, 9.528], [1.981, 3.962, 9.528], [-7.924, 7.924, 7.5], [-3.962, 3.962, 7.5], [-3.962, 7.924, 7.5], [0.0, 0.0, 7.5], [0.0, 3.962, 7.5], [-5.943, 5.943, 7.549], [-1.981, 1.981, 7.549], [-1.981, 5.943, 7.549], [-5.943, 9.905, 7.549], [-9.905, 9.905, 7.549], [-5.943, 5.943, 5.614], [-1.981, 1.981, 5.614], [-1.981, 5.943, 5.614], [-5.943, 9.905, 5.614], [-9.905, 9.905, 5.614], [-7.924, 5.943, 5.5], [0.0, 5.943, 5.5], [-3.962, 5.943, 5.5], [-7.924, 9.905, 5.5], [0.0, 1.981, 5.5], [-5.943, 7.924, 5.5], [-1.981, 3.962, 5.5], [-5.943, 3.962, 5.5], [-9.905, 7.924, 5.5], [1.981, 3.962, 5.5], [-7.264, 15.251, 19.086], [-13.858, 21.847, 18.957], [-12.543, 16.568, 19.112], [-4.622, 14.592, 19.009], [-15.181, 17.22, 19.024], [-9.891, 15.872, 19.157], [-6.604, 12.611, 18.999], [-13.194, 19.21, 19.029], [-7.887, 17.879, 19.153], [-9.27, 13.294, 18.381], [-15.841, 19.866, 19.216], [-10.523, 18.511, 18.606], [-10.337, 14.367, 21.415], [-5.094, 13.089, 21.476], [-11.644, 19.637, 21.384], [-7.728, 13.714, 21.361], [-14.283, 20.322, 21.487], [-12.988, 15.043, 21.406], [-5.722, 15.721, 21.366], [-16.292, 18.312, 21.488], [-11.013, 17.019, 21.408], [-8.371, 16.364, 21.608], [-7.037, 11.069, 21.542], [-13.658, 17.69, 21.565], [-8.148, 12.182, 23.892], [-14.751, 18.786, 23.892], [-9.468, 17.465, 23.892], [-6.827, 16.804, 23.892], [-17.393, 19.446, 23.892], [-12.11, 18.125, 23.892], [-8.808, 14.823, 23.892], [-15.412, 21.427, 23.892], [-14.091, 16.144, 23.892], [-6.167, 14.163, 23.892], [-12.77, 20.766, 23.892], [-11.45, 15.484, 23.892], [-7.267, 15.264, 26.248], [-13.871, 21.867, 26.248], [-12.55, 16.584, 26.248], [-4.626, 14.603, 26.248], [-15.192, 17.245, 26.248], [-9.909, 15.924, 26.248], [-6.607, 12.622, 26.248], [-13.211, 19.226, 26.248], [-7.928, 17.905, 26.248], [-9.248, 13.282, 26.248], [-15.852, 19.886, 26.248], [-10.569, 18.565, 26.248]]}, "structure_relaxed_by_DFT": {"cell_angstrom": [[3.962, 3.962, 0.0], [-11.886, 7.924, 0.0], [0.0, 0.0, 31.748]], "elements": ["K", "K", "K", "K", "K", "F", "F", "F", "F", "F", "Mg", "Mg", "Mg", "Mg", "Mg", "F", "F", "F", "F", "F", "F", "F", "F", "F", "F", "K", "K", "K", "K", "K", "F", "F", "F", "F", "F", "Mg", "Mg", "Mg", "Mg", "Mg", "F", "F", "F", "F", "F", "F", "F", "F", "F", "F", "K", "K", "K", "K", "K", "F", "F", "F", "F", "F", "Mg", "Mg", "Mg", "Mg", "Mg", "F", "F", "F", "F", "F", "F", "F", "F", "F", "F", "Al", "Al", "Al", "Al", "Al", "Al", "Al", "Al", "Al", "Sc", "Sc", "Sc", "Al", "Al", "Al", "Al", "Al", "Al", "Al", "Al", "Al", "Sc", "Sc", "Sc", "Al", "Al", "Al", "Al", "Al", "Al", "Al", "Al", "Al", "Sc", "Sc", "Sc", "Al", "Al", "Al", "Al", "Al", "Al", "Al", "Al", "Al", "Sc", "Sc", "Sc"], "positions_angstrom": [[-7.91, 7.915, 15.54], [-4.13, 4.151, 15.693], [-4.125, 8.095, 15.497], [-11.676, 7.721, 15.423], [0.186, 3.799, 15.58], [-5.986, 5.995, 15.408], [-1.66, 1.69, 15.954], [-2.329, 6.331, 16.325], [-5.926, 9.893, 15.345], [2.042, 1.926, 15.392], [-5.934, 5.941, 13.503], [-1.966, 1.979, 13.597], [-1.96, 5.934, 13.517], [-5.924, 9.891, 13.427], [2.004, 1.965, 13.486], [-7.903, 5.92, 13.379], [0.005, 5.941, 13.836], [-3.898, 5.908, 13.555], [-7.912, 9.906, 13.375], [-0.022, 2.007, 13.519], [-5.914, 7.909, 13.377], [-1.965, 3.97, 13.836], [-1.934, 7.871, 13.552], [-9.9, 7.918, 13.375], [1.968, 3.995, 13.523], [-7.915, 7.918, 11.497], [-3.971, 3.976, 11.513], [-3.965, 7.931, 11.505], [0.011, -0.007, 11.507], [0.033, 3.934, 11.513], [-5.876, 5.88, 11.509], [-2.051, 2.056, 11.59], [-1.903, 5.871, 11.56], [-5.933, 9.899, 11.465], [1.939, 2.028, 11.501], [-5.943, 5.943, 9.528], [-1.981, 1.981, 9.528], [-1.981, 5.943, 9.528], [-5.943, 9.905, 9.528], [1.981, 1.981, 9.528], [-7.924, 5.943, 9.528], [0.0, 5.943, 9.528], [-3.962, 5.943, 9.528], [-7.924, 9.905, 9.528], [0.0, 1.981, 9.528], [-5.943, 7.924, 9.528], [-1.981, 3.962, 9.528], [-5.943, 3.962, 9.528], [-9.905, 7.924, 9.528], [1.981, 3.962, 9.528], [-7.924, 7.924, 7.5], [-3.962, 3.962, 7.5], [-3.962, 7.924, 7.5], [0.0, 0.0, 7.5], [0.0, 3.962, 7.5], [-5.943, 5.943, 7.549], [-1.981, 1.981, 7.549], [-1.981, 5.943, 7.549], [-5.943, 9.905, 7.549], [-9.905, 9.905, 7.549], [-5.943, 5.943, 5.614], [-1.981, 1.981, 5.614], [-1.981, 5.943, 5.614], [-5.943, 9.905, 5.614], [-9.905, 9.905, 5.614], [-7.924, 5.943, 5.5], [0.0, 5.943, 5.5], [-3.962, 5.943, 5.5], [-7.924, 9.905, 5.5], [0.0, 1.981, 5.5], [-5.943, 7.924, 5.5], [-1.981, 3.962, 5.5], [-5.943, 3.962, 5.5], [-9.905, 7.924, 5.5], [1.981, 3.962, 5.5], [-7.296, 15.278, 18.927], [-13.876, 21.86, 18.879], [-12.546, 16.564, 19.008], [-4.651, 14.632, 18.863], [-15.174, 17.217, 18.924], [-9.9, 15.824, 19.122], [-6.649, 12.637, 18.859], [-13.194, 19.198, 18.929], [-7.844, 17.884, 19.121], [-9.324, 13.339, 17.993], [-15.855, 19.881, 19.172], [-10.476, 18.456, 18.339], [-10.369, 14.393, 21.402], [-5.137, 13.123, 21.38], [-11.676, 19.664, 21.307], [-7.757, 13.748, 21.26], [-14.304, 20.355, 21.422], [-13.009, 15.075, 21.32], [-5.762, 15.742, 21.263], [-16.33, 18.328, 21.421], [-11.05, 17.032, 21.322], [-8.406, 16.392, 21.569], [-7.072, 11.095, 21.475], [-13.688, 17.713, 21.523], [-8.187, 12.209, 23.835], [-14.79, 18.813, 23.835], [-9.508, 17.492, 23.835], [-6.866, 16.832, 23.835], [-17.432, 19.473, 23.835], [-12.149, 18.152, 23.835], [-8.847, 14.85, 23.835], [-15.451, 21.454, 23.835], [-14.13, 16.171, 23.835], [-6.206, 14.19, 23.835], [-12.809, 20.794, 23.835], [-11.489, 15.511, 23.835], [-7.306, 15.291, 26.191], [-13.91, 21.894, 26.191], [-12.589, 16.611, 26.191], [-4.665, 14.63, 26.191], [-15.231, 17.272, 26.191], [-9.948, 15.951, 26.191], [-6.646, 12.649, 26.191], [-13.25, 19.253, 26.191], [-7.967, 17.932, 26.191], [-9.287, 13.31, 26.191], [-15.891, 19.913, 26.191], [-10.608, 18.592, 26.191]]}, "notes_on_the_results": {"warnings": ["This interface has reacted: the film has pulled 1 F out of place, breaking each one's shortest bond to the ceramic. So these works are not those of an intact interface.", "The ceramic's top, from which the height is taken, is at its highest F, and 0.85 Å above the bare face's. Of the atoms in its outer 1 Å, 2 of 5 F have risen by 0.48 to 0.85 Å, 3 of 5 K have risen by 0.14 to 0.30 Å and 1 of 5 F has sunk by 0.13 Å. The rest have kept their heights within 0.1 Å."]}, "run_times": ["search of a film's placings with PET-MAD (123 atoms): 151 s on 16 vCPUs (AMD EPYC).", "r²SCAN+rVV10 relaxation of a slab, 5 runs (48 to 123 atoms): 44 to 1,558 s each on 16 vCPUs (AMD EPYC, Intel Xeon).", "r²SCAN+rVV10 levels of a slab (123 atoms): 59 s on 16 vCPUs (AMD EPYC)."]}